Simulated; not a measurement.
{"formula": "NaPdNp2Se4", "space_group": "Cmcm", "property": "plasma frequency and Fermi velocity", "method": {"name": "r²SCAN", "program": "The DFT code and BoltzTraP2 26.3.1", "known_error": "In our tests on 28 metals, its plasma frequencies missed the measured ones by 13% in the median and were mostly too high, most of all in the magnets Fe and FeSn, at 1.7 and 2.6 times the measured."}, "notes": ["BoltzTraP2 interpolated the bands from 258 irreducible k-points. The sums over the Fermi surface are at 300 K, without spin–orbit coupling. The plasma frequency is Drude's, unscreened. All electrons are taken to have one mean free path λ, which isn't calculated. Correlations that make electrons heavier are left out.", "In reality an actinide's 5f bands are much changed by spin–orbit coupling and by correlation, which are left out, so these figures are only a rough guide wherever those bands reach the Fermi level.", "These are the figures of the magnetic order that is given, and can change much with that order.", "The remaining notes are on the crystal's structure and ground state.", "A partly filled 5f shell has several states in r²SCAN, and a calculation can end in one that is up to 0.1 eV per atom above the lowest, with another gap and another ranking of the magnetic orders. In our tests, r²SCAN's volumes for metals with moments on uranium, plutonium or americium ran from 6% too small to 15% too large.", "The ground state's moments on neptunium are the spins alone, without the orbital moments that spin–orbit coupling brings. The real moments on neptunium, and their order, may be quite different, and in many such metals they vanish.", "DFT can miss strong correlation in the 5f bands of neptunium, so the real states at the Fermi level may be quite different.", "r²SCAN can give a metal moments that are too large, or that the real one lacks, and can choose the wrong order."], "values": {"plasma_frequency_eV": 1.54, "rms_fermi_velocity_1e5_m_per_s": 2.3, "resistivity_times_mean_free_path_1e-16_ohm_m2": 52.7, "lowest_plasma_frequency_eV": 0.59, "highest_plasma_frequency_eV": 2.39, "resistivity_times_mean_free_path_along_best_axis_1e-16_ohm_m2": 23.2, "resistivity_times_mean_free_path_along_worst_axis_1e-16_ohm_m2": 249, "spin_polarisation_of_current_percent": 52}, "structure": {"cell": {"a": 4.125, "b": 13.808, "c": 14.428}, "sites": [["Na", "4c", 0, 0.1215, 0.25], ["Pd", "4c", 0, 0.8474, 0.25], ["Np", "8f", 0, 0.3656, 0.0705], ["Se", "4a", 0, 0, 0], ["Se", "4c", 0, 0.4551, 0.25], ["Se", "8f", 0, 0.2743, 0.6135]], "relaxed_in": "r²SCAN", "starting_structure": "a calculated one from the Alexandria database"}, "ground_state": {"method": "r²SCAN", "program": "dft", "energy_above_hull_meV_per_atom": 53, "magnetic_order": "ferromagnetic"}, "notes_on_the_results": {"notes": ["The plasma frequency is 2.39 eV along a, 1.02 along c and 0.59 along b, with a root mean square of 1.54.", "The resistivity times λ is 23.2 × 10⁻¹⁶ Ω m² along a, 102 along c and 249 along b, with a harmonic mean of 52.7.", "The mean plasma frequency is 1.34 eV for the majority spin and 0.76 eV for the minority spin, which add in squares. In these sums the two spins have 0.34 and 0.10 states per eV and atom, with root-mean-square velocities of 2.27 and 2.39 × 10⁵ m/s. With one relaxation time, the current's spin polarisation is 52%, in favour of the majority spin."]}, "run_times": {"this_property": ["r²SCAN single point with band energies, 5 runs (16 atoms, 240 k-points, spin-polarised): from 2.6 min (bands at 50 k-points) to 6.2 min (bands at 114 k-points) on 32 vCPUs (Intel Xeon), summing to 24 min.", "BoltzTraP2, band interpolation and Boltzmann transport, 3 runs (16 atoms, 12 bands): from 1 s (50 irreducible k-points) to 4 s (114 irreducible k-points) on 4 vCPUs (AMD EPYC), summing to 7 s.", "Together these used 13 vCPU-hours."]}}